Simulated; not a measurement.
{"subject": "Diffusion of Y along the coincidence interface of Cu(111) with bcc Ta(110)", "series": ["Solutes and the host's own atoms diffusing along the coincidence interface of Cu(111) with bcc Ta(110), in which the moving element changes", "Diffusion of Y along interfaces of Cu (fcc), in which the liner or cap changes"], "method": "Plane-wave PAW r²SCAN, at a cutoff of 450 eV, with no spin–orbit coupling, zero-point energy, tunnelling or entropy. The periodic cell has 138 sites and one defect, 8.8 Å from its images. Its size is fixed, as are the atoms at its second interface, 14.7 Å away through the Cu and 9.3 Å on the other side. The perfect crystal's cell has 108 sites, and meshes that are about as dense. A learned potential proposed the defect's forms and the hops between them, some of several atoms at once, from 4.5 Å into the Cu, where heights are negative, to 1.0 Å beyond the interface. The guest wasn't tried on the sites of the Ta or inside that, where it may lie lower. An optimiser of ours then relaxed on r²SCAN's forces the forms that might be lowest, and the forms and saddles of the lowest routes, aiming at 0.03 eV/Å, on 5 k-points and with a Gaussian smearing of 0.25 eV. Those runs had no spin. It passed by those of the host's hops that the potential, corrected by the case's DFT results, put about 0.3 eV or more under their route's top. Hops in which atoms pass from site to site in a ring round the cell were left out. Each relaxed hop was traced from end to end, in steps that move no atom by more than about 1 Å, so a short one may have no points but its ends and its top. No frequencies were calculated. Each energy is a single point on 31 k-points, with a search for lower electronic states, extrapolated from a smearing of 0.15 eV. There the program solves a few k-points and interpolates to the rest, and the search's trials take a coarser mesh. The other methods are such single points on r²SCAN's deciding structures, on 31 k-points, scaled to their own volume of Cu: PBEsol (360 eV, lengths × 0.9964) and RPBE (360 eV, lengths × 1.0269). Lengths, charges and moments are r²SCAN's. A route is a chain of hops that carries Y on without end, at least partly along the named direction, and its migration barrier is its highest point over that defect's lowest form. A guest and its vacancy or extra atom travel together, within about half the cell's width, so routes on which they part are left out. Each activation energy counts from the lowest state in its own cell, so where the interface binds the mover it can have a higher one than the crystal and still carry more. An activation energy adds the cost of forming that defect from the lowest state of Y in the same cell, with the host's atoms taken from or given to the perfect crystal.", "known_errors": "In random cases without a gap, a second search, twice as hard and on another potential, changed the easiest direction's value by 0.03 eV on average (2% of the mean value), and by over 0.1 eV in 4 of 32, and the other direction's by 0.02 eV on average (1% of the mean value), and by over 0.1 eV in 3 of 32. In tests, mostly of metals' grain boundaries, a new search in a cell of about twice the area changed the easiest direction's value by 0.15 eV on average (8% of the mean value), and by over 0.1 eV in 7 of 12, and the other direction's by 0.13 eV on average (6% of the mean value), and by over 0.1 eV in 3 of 11. One ordered boundary or interface at 0 K isn't a real one, which is more disordered and has many routes.", "lab_check": "This sort missed its lab check, of activation energies along wires' interfaces. Differences between liners or caps were off by 0.39 eV, or 128% of their measured size. Real liners and caps are often amorphous, and ours are crystals.", "clean_interface": {"method": "r²SCAN", "surface_cells_of_wire_and_partner": [14, 10], "angle_between_their_shortest_lattice_vectors_deg": 10.2, "wire_strain_percent": 0, "partner_principal_strains_percent": [3.1, -2.7], "wire_thickness_A": 14.7, "partner_thickness_A": 9.2, "wire_atoms_in_a_full_layer": 14, "wire_atoms_added_at_the_interface": 0, "wires_outer_layers": [{"atoms": 14, "spacing_from_the_partners_first_layer_A": 2.31}], "pairs_across_the_interface": {"Cu-Ta": {"shortest_A": 2.53, "within_3.62_A": {"pairs_per_nm2": 58.1, "mean_A": 2.99}}}, "work_of_separation_J_m2": 3.49, "work_of_parting_one_layer_within_the_wire_J_m2": 3.08, "found_by": "learned potentials' searches over translations and the number of the wire's atoms, with the lowest forms relaxed in r²SCAN. The orientation and termination were chosen, and the interface was kept sharp."}, "in_the_perfect_crystal": [{"defect": "Y on a site", "searched": {"PET-MAD": {"starts": 5, "forms": 1}, "r²SCAN": {"forms": 1}}, "forms": [{"form": "A", "Y": {"neighbours_A": {"Cu": [2.68, 2.68, 2.68, 2.68, 2.68, 2.68, 2.68, 2.68, 2.68, 2.68, 2.68, 2.68]}, "next_atom_beyond_those_A": 3.55, "Voronoi_volume_A3": 13.6, "from_the_nearest_Cu_site_A": 0.0, "Bader_charge_e": 1.51}, "over_the_lowest_form_eV": {"r²SCAN": 0.0}}], "lowest_form_over_the_lowest_state_of_Y_here_eV": {"r²SCAN": 0.0, "PBEsol": 0.0, "RPBE": 0.0}}, {"defect": "Y in place of Cu, with one Cu vacancy", "searched": {"PET-MAD": {"starts": 20, "forms": 6, "paths": 21}, "r²SCAN": {"forms": 2, "paths": 1, "further_tops_looked_at": 1}}, "forms": [{"form": "A", "Y": {"neighbours_A": {"Cu": [2.57, 2.57, 2.57, 2.57, 2.76, 2.76, 3.01, 3.01, 3.01, 3.01, 3.01, 3.01, 3.26]}, "next_atom_beyond_those_A": 3.63, "Voronoi_volume_A3": 16.2, "from_the_nearest_Cu_site_A": 0.83, "Bader_charge_e": 1.62}, "emptiest_Cu_site_before_it_was_emptied": {"neighbours_A": {"Cu": [2.53, 2.53, 2.53, 2.53, 2.53, 2.53, 2.53, 2.53, 2.53, 2.53, 2.53, 2.53]}, "next_atom_beyond_those_A": 3.58, "Voronoi_volume_A3": 11.4}, "nearest_atom_to_that_site_now_A": 1.7, "Y_to_that_A": 1.7, "over_the_lowest_form_eV": {"r²SCAN": 0.0}}, {"form": "B", "Y": {"neighbours_A": {"Cu": [2.67, 2.68, 2.68, 2.68, 2.68, 2.68, 2.68, 2.69, 2.69, 2.69, 2.7, 2.7]}, "next_atom_beyond_those_A": 3.53, "Voronoi_volume_A3": 13.7, "from_the_nearest_Cu_site_A": 0.03, "Bader_charge_e": 1.52}, "emptiest_Cu_site_before_it_was_emptied": {"neighbours_A": {"Cu": [2.53, 2.53, 2.53, 2.53, 2.53, 2.53, 2.53, 2.53, 2.53, 2.53, 2.53, 2.53]}, "next_atom_beyond_those_A": 3.58, "Voronoi_volume_A3": 11.4}, "nearest_atom_to_that_site_now_A": 2.37, "Y_to_that_A": 4.35, "over_the_lowest_form_eV": {"r²SCAN": 0.67}}], "lowest_form_over_the_lowest_state_of_Y_here_eV": {"r²SCAN": 0.43, "PBEsol": 0.55, "RPBE": 0.42}, "main_hops": [{"hop": 1, "between_forms": ["A", "B"], "atoms_that_move_A": [["Cu", 2.33], ["Y", 0.81]], "Y_at_the_top": {"neighbours_A": {"Cu": [2.62, 2.63, 2.63, 2.65, 2.7, 2.7, 2.78, 2.78, 2.79, 2.79, 2.86, 2.86]}, "next_atom_beyond_those_A": 3.29, "Voronoi_volume_A3": 14.4, "Bader_charge_e": 1.56}, "top_over_its_two_ends_eV": {"r²SCAN": [0.88, 0.21]}, "top_over_the_lowest_form_eV": {"r²SCAN": 0.88}}], "lowest_route_in_any_direction": {"hops_in_a_repeat": 7, "repeat_A": 2.53, "highest_hop": 1, "migration_barrier_eV": {"r²SCAN": 0.88, "PBEsol": 0.88, "RPBE": 0.72}}}, {"defect": "Y as an interstitial, or on a site beside an interstitial Cu atom", "not_calculated": "The learned potential put this defect's forms, and any routes that it found, over 1 eV above another's."}], "at_the_interface": [{"defect": "Y on a site", "searched": {"PET-MAD": {"starts": 44, "forms": 28}, "r²SCAN": {"forms": 2}}, "forms": [{"form": "A", "Y": {"height_A": -2.96, "neighbours_A": {"Cu": [2.66, 2.66, 2.68, 2.68, 2.69, 2.69, 2.69, 2.76, 2.78, 2.81, 2.82, 2.86]}, "next_atom_beyond_those_A": 3.34, "Voronoi_volume_A3": 14.3, "from_the_nearest_Cu_site_A": 0.16, "Bader_charge_e": 1.54}, "over_the_lowest_form_eV": {"r²SCAN": 0.0}}]}, {"defect": "Y in place of Cu, with one Cu vacancy", "searched": {"PET-MAD": {"starts": 292, "forms": 158, "paths": 175}, "r²SCAN": {"forms": 30, "paths": 15, "further_tops_looked_at": 10}}, "forms": [{"form": "A", "Y": {"height_A": -2.38, "neighbours_A": {"Cu": [2.72, 2.76, 2.76, 2.79, 2.79, 2.8, 2.8, 2.82, 2.84, 2.86, 2.99, 3.09, 3.19, 3.19, 3.25]}, "next_atom_beyond_those_A": 3.69, "Voronoi_volume_A3": 16.4, "from_the_nearest_Cu_site_A": 0.93, "Bader_charge_e": 1.65}, "emptiest_Cu_site_before_it_was_emptied": {"height_A": -1.41, "neighbours_A": {"Cu": [2.42, 2.44, 2.44, 2.45, 2.47, 2.48, 2.49, 2.5, 2.63], "Ta": [2.54]}, "next_atom_beyond_those_A": 3.35, "Voronoi_volume_A3": 11.9}, "nearest_atom_to_that_site_now_A": 1.28, "Y_to_that_A": 4.08, "host_atoms_well_off_their_sites": 5, "over_the_lowest_form_eV": {"r²SCAN": 0.0}}, {"form": "B", "Y": {"height_A": -2.39, "neighbours_A": {"Cu": [2.75, 2.76, 2.76, 2.78, 2.78, 2.79, 2.79, 2.82, 2.85, 2.85, 2.98, 3.1, 3.16, 3.22, 3.22]}, "next_atom_beyond_those_A": 3.67, "Voronoi_volume_A3": 16.4, "from_the_nearest_Cu_site_A": 0.85, "Bader_charge_e": 1.65}, "emptiest_Cu_site_before_it_was_emptied": {"height_A": -1.41, "neighbours_A": {"Cu": [2.41, 2.42, 2.43, 2.45, 2.46, 2.49, 2.5, 2.53, 2.62], "Ta": [2.53]}, "next_atom_beyond_those_A": 3.44, "Voronoi_volume_A3": 11.8}, "nearest_atom_to_that_site_now_A": 1.37, "Y_to_that_A": 4.29, "host_atoms_well_off_their_sites": 7, "over_the_lowest_form_eV": {"r²SCAN": 0.07}}, {"form": "C", "Y": {"height_A": -3.06, "neighbours_A": {"Cu": [2.56, 2.57, 2.68, 2.69, 2.7, 2.78, 2.82, 2.86, 2.94, 2.98, 3.04, 3.15]}, "next_atom_beyond_those_A": 3.26, "Voronoi_volume_A3": 16.2, "from_the_nearest_Cu_site_A": 0.56, "Bader_charge_e": 1.59}, "emptiest_Cu_site_before_it_was_emptied": {"height_A": -3.17, "neighbours_A": {"Cu": [2.51, 2.52, 2.52, 2.53, 2.53, 2.53, 2.53, 2.55, 2.56, 2.57, 2.58, 2.59]}, "next_atom_beyond_those_A": 3.51, "Voronoi_volume_A3": 11.6}, "nearest_atom_to_that_site_now_A": 2.02, "Y_to_that_A": 2.02, "over_the_lowest_form_eV": {"r²SCAN": 1.31}}, {"form": "D", "Y": {"height_A": -3.14, "neighbours_A": {"Cu": [2.55, 2.58, 2.6, 2.62, 2.81, 2.86, 3.01, 3.01, 3.04, 3.06, 3.08, 3.1]}, "next_atom_beyond_those_A": 3.29, "Voronoi_volume_A3": 16.7, "from_the_nearest_Cu_site_A": 0.66, "Bader_charge_e": 1.63}, "emptiest_Cu_site_before_it_was_emptied": {"height_A": -3.17, "neighbours_A": {"Cu": [2.51, 2.52, 2.52, 2.53, 2.53, 2.53, 2.53, 2.55, 2.56, 2.57, 2.58, 2.59]}, "next_atom_beyond_those_A": 3.51, "Voronoi_volume_A3": 11.6}, "nearest_atom_to_that_site_now_A": 1.89, "Y_to_that_A": 1.89, "over_the_lowest_form_eV": {"r²SCAN": 1.4}}, {"form": "E", "Y": {"height_A": -3.16, "neighbours_A": {"Cu": [2.51, 2.53, 2.59, 2.61, 2.82, 2.89, 3.03, 3.03, 3.06, 3.08]}, "next_atom_beyond_those_A": 3.16, "Voronoi_volume_A3": 16.6, "from_the_nearest_Cu_site_A": 1.11, "Bader_charge_e": 1.63}, "emptiest_Cu_site_before_it_was_emptied": {"height_A": -3.19, "neighbours_A": {"Cu": [2.5, 2.51, 2.52, 2.52, 2.53, 2.53, 2.53, 2.54, 2.55, 2.56, 2.6, 2.65]}, "next_atom_beyond_those_A": 3.47, "Voronoi_volume_A3": 11.6}, "nearest_atom_to_that_site_now_A": 1.42, "Y_to_that_A": 1.42, "over_the_lowest_form_eV": {"r²SCAN": 1.43}}], "lowest_form_over_the_lowest_state_of_Y_here_eV": {"r²SCAN": 0.0, "PBEsol": 0.0, "RPBE": 0.0}, "main_hops": [{"hop": 1, "between_forms": ["D", "C"], "atoms_that_move_A": [["Cu", 3.07], ["Y", 1.83]], "Y_at_the_top": {"height_A": -3.13, "neighbours_A": {"Cu": [2.55, 2.68, 2.69, 2.7, 2.73, 2.76, 2.78, 2.79, 2.83, 2.88, 2.9]}, "next_atom_beyond_those_A": 3.23, "Voronoi_volume_A3": 15.4, "Bader_charge_e": 1.59}, "top_over_its_two_ends_eV": {"r²SCAN": [1.29, 1.38]}, "top_over_the_lowest_form_eV": {"r²SCAN": 2.69}}, {"hop": 2, "between_forms": ["D", "E"], "atoms_that_move_A": [["Cu", 3.18], ["Y", 0.94]], "Y_at_the_top": {"height_A": -3.17, "neighbours_A": {"Cu": [2.54, 2.66, 2.71, 2.71, 2.73, 2.73, 2.79, 2.81, 2.82, 2.85, 2.86]}, "next_atom_beyond_those_A": 3.27, "Voronoi_volume_A3": 15.5, "Bader_charge_e": 1.58}, "top_over_its_two_ends_eV": {"r²SCAN": [1.41, 1.37]}, "top_over_the_lowest_form_eV": {"r²SCAN": 2.81}}], "lowest_route_along_[-101]": {"hops_in_a_repeat": 15, "repeat_A": {"[-101]": 7.58, "[1-21]": 4.38}, "highest_hop": 2, "migration_barrier_eV": {"r²SCAN": 2.81, "PBEsol": 2.83, "RPBE": 2.21}}, "lowest_route_along_[1-21]": {"hops_in_a_repeat": 15, "repeat_A": {"[-101]": 7.58, "[1-21]": 4.38}, "highest_hop": 2, "migration_barrier_eV": {"r²SCAN": 2.81, "PBEsol": 2.83, "RPBE": 2.21}}}, {"defect": "Y as an interstitial, or on a site beside an interstitial Cu atom", "not_calculated": "The learned potential put this defect's forms, and any routes that it found, over 1 eV above another's."}], "result": {"in the perfect crystal": {"carried_in_r²SCAN_by": "Y in place of Cu, with one Cu vacancy", "activation_energy_eV": {"r²SCAN": 1.3, "PBEsol": 1.43, "RPBE": 1.13}}, "along [-101]": {"carried_in_r²SCAN_by": "Y in place of Cu, with one Cu vacancy", "activation_energy_eV": {"r²SCAN": 2.81, "PBEsol": 2.83, "RPBE": 2.21}}, "along [1-21]": {"carried_in_r²SCAN_by": "Y in place of Cu, with one Cu vacancy", "activation_energy_eV": {"r²SCAN": 2.81, "PBEsol": 2.83, "RPBE": 2.21}}, "easiest_top_over_the_lowest_state_in_the_perfect_crystal_eV": {"r²SCAN": 1.74, "PBEsol": 1.84, "RPBE": 1.26}, "easiest_direction_less_the_perfect_crystal_eV": {"r²SCAN": 1.5, "PBEsol": 1.41, "RPBE": 1.07}, "with_the_segregation_energy_counted": {"about": "That difference plus the segregation energy is the change in the activation energy of the flux of Y, while it's dilute and in equilibrium with the perfect crystal. A strongly bound one soon fills its sites, and then gains less.", "easiest_direction_less_the_perfect_crystal_eV": {"r²SCAN": 0.44, "PBEsol": 0.41, "RPBE": 0.13}, "agreement": "The methods agree on the sign. In r²SCAN, PBEsol and RPBE that flux has a higher activation energy along the interface. They span 0.31 eV, or 70% of the largest."}, "log10_rates": {"about": "The common logarithm of (kT/h) exp(−E/kT), per second, with that activation energy as E. The prefactor is assumed, and entropies and correlation are left out, so it may be off by a few powers of ten.", "at_100_C": {"easiest direction": {"r²SCAN": -25.1, "PBEsol": -25.3, "RPBE": -17.0, "spread": 8.3}, "perfect crystal": {"r²SCAN": -4.7, "PBEsol": -6.4, "RPBE": -2.4, "spread": 4.0}}, "at_400_C": {"easiest direction": {"r²SCAN": -7.9, "PBEsol": -8.0, "RPBE": -3.4, "spread": 4.6}, "perfect crystal": {"r²SCAN": 3.4, "PBEsol": 2.4, "RPBE": 4.7, "spread": 2.3}}}}, "structures": {"of": "Y in place of Cu, with one Cu vacancy, at the interface, relaxed in r²SCAN", "cell_A": [[7.5846, 4.379, 0.0], [-2.5282, 8.7579, 0.0], [0.9129, 1.7468, 23.9855]], "interface_at_z_A": 11.99, "symbols": "Ta Ta Ta Ta Ta Ta Ta Ta Ta Ta Cu Cu Cu Cu Cu Cu Cu Cu Cu Cu Cu Cu Cu Cu Ta Ta Ta Ta Ta Ta Ta Ta Ta Ta Ta Ta Ta Ta Ta Ta Ta Ta Ta Ta Ta Ta Ta Ta Ta Ta Ta Ta Ta Ta Cu Cu Cu Cu Cu Cu Cu Cu Cu Cu Cu Cu Cu Cu Cu Cu Cu Cu Cu Cu Cu Cu Cu Cu Cu Cu Cu Cu Cu Cu Cu Cu Cu Cu Cu Cu Cu Cu Cu Cu Cu Cu Cu Cu Cu Cu Cu Cu Cu Cu Cu Cu Cu Cu Cu Cu Cu Cu Cu Cu Cu Cu Cu Cu Cu Cu Cu Cu Cu Cu Cu Cu Cu Cu Cu Cu Cu Cu Cu Cu Cu Cu Y", "lowest_form_A": [[3.62, 4.77, 20.0], [0.04, 10.9, 20.0], [2.33, 9.19, 20.1], [1.36, 6.51, 20.11], [0.34, 3.87, 20.05], [6.9, 5.65, 20.02], [3.34, 11.82, 20.03], [-0.98, 8.27, 20.04], [5.62, 10.02, 20.08], [4.63, 7.39, 20.05], [4.9, 8.84, 22.41], [6.29, 11.15, 22.4], [5.03, 13.2, 22.3], [6.22, 6.82, 22.32], [1.11, 6.77, 22.62], [0.08, 9.01, 22.3], [1.11, 2.26, 22.24], [7.39, 9.02, 22.46], [2.48, 8.84, 22.6], [1.38, 11.19, 22.22], [2.27, 4.45, 22.22], [3.82, 10.99, 22.42], [5.09, 4.63, 22.24], [3.55, 6.62, 22.31], [6.29, 7.83, 13.12], [5.28, 5.16, 13.13], [5.06, 12.22, 13.15], [4.07, 9.59, 13.21], [3.02, 6.95, 13.13], [1.99, 4.34, 13.12], [0.95, 1.71, 13.13], [1.74, 11.3, 13.06], [0.74, 8.74, 13.09], [-0.26, 6.12, 13.14], [0.34, 3.89, 15.43], [6.9, 5.64, 15.43], [-0.91, 8.28, 15.43], [5.68, 10.03, 15.47], [4.64, 7.4, 15.44], [3.62, 4.76, 15.41], [0.09, 10.89, 15.4], [3.38, 11.77, 15.42], [2.36, 9.15, 15.45], [1.36, 6.52, 15.45], [1.98, 4.34, 17.73], [0.97, 1.7, 17.72], [0.72, 8.71, 17.76], [-0.29, 6.08, 17.79], [6.26, 7.84, 17.75], [5.25, 5.21, 17.72], [1.71, 11.34, 17.73], [5.01, 12.22, 17.75], [3.99, 9.6, 17.78], [2.98, 6.97, 17.77], [5.3, 6.42, 0.5], [-1.04, 4.24, 0.59], [5.33, 10.84, 0.46], [6.57, 4.23, 0.4], [1.51, 4.21, 0.51], [0.23, 6.46, 0.6], [-0.99, 8.67, 0.38], [0.24, 2.04, 0.42], [2.79, 6.39, 0.56], [1.52, 8.65, 0.51], [2.79, 2.09, 0.35], [4.06, 8.6, 0.52], [2.78, 10.81, 0.42], [4.04, 4.25, 0.41], [6.57, 5.7, 2.51], [0.24, 3.5, 2.56], [-1.06, 5.71, 2.59], [5.3, 12.29, 2.5], [2.78, 3.51, 2.52], [1.49, 5.69, 2.58], [0.22, 7.92, 2.57], [1.52, 1.34, 2.48], [4.03, 5.69, 2.56], [2.75, 7.9, 2.57], [1.5, 10.1, 2.53], [5.27, 7.88, 2.58], [4.02, 10.09, 2.54], [5.3, 3.52, 2.5], [1.47, 7.16, 4.63], [2.73, 9.35, 4.64], [4.02, 2.78, 4.62], [2.75, 4.96, 4.6], [5.25, 9.35, 4.63], [4.01, 11.54, 4.6], [5.28, 4.96, 4.59], [3.99, 7.16, 4.62], [-1.07, 7.17, 4.62], [0.23, 0.59, 4.57], [6.54, 7.16, 4.6], [0.22, 9.36, 4.63], [1.5, 2.77, 4.59], [0.2, 4.96, 4.61], [2.72, 6.39, 6.66], [3.96, 8.6, 6.71], [2.73, 10.78, 6.74], [4.01, 4.22, 6.66], [6.5, 8.61, 6.65], [5.25, 10.8, 6.7], [6.54, 4.24, 6.64], [5.24, 6.42, 6.64], [0.18, 6.43, 6.65], [-1.08, 8.64, 6.68], [0.19, 2.05, 6.62], [1.45, 8.61, 6.76], [2.73, 2.05, 6.74], [1.46, 4.24, 6.63], [4.02, 5.65, 8.73], [5.26, 7.83, 8.74], [4.08, 9.99, 8.8], [2.81, 12.29, 8.71], [0.21, 3.54, 8.68], [-1.06, 5.62, 8.74], [5.2, 12.26, 8.79], [6.46, 5.73, 8.68], [1.38, 5.74, 8.7], [0.03, 7.83, 8.72], [1.3, 1.37, 8.74], [2.74, 7.73, 8.76], [2.69, 3.64, 8.72], [4.83, 6.62, 10.92], [7.24, 6.86, 10.8], [5.45, 9.02, 10.88], [3.67, 11.05, 10.99], [2.03, 2.86, 10.93], [0.31, 4.8, 10.88], [-1.43, 6.86, 10.83], [4.14, 13.35, 10.85], [2.62, 5.59, 10.8], [0.99, 7.28, 10.88], [-0.95, 9.12, 10.94], [3.13, 8.51, 11.01], [1.76, 12.76, 10.84], [1.39, 10.06, 9.61]], "top_of_the_easiest_route_A": [[3.62, 4.77, 20.0], [0.04, 10.9, 20.0], [2.33, 9.19, 20.1], [1.36, 6.51, 20.11], [0.34, 3.87, 20.05], [6.9, 5.65, 20.02], [3.34, 11.82, 20.03], [-0.98, 8.27, 20.04], [5.62, 10.02, 20.08], [4.63, 7.39, 20.05], [4.9, 8.84, 22.41], [6.29, 11.15, 22.4], [5.03, 13.2, 22.3], [6.22, 6.82, 22.32], [1.11, 6.77, 22.62], [0.08, 9.01, 22.3], [1.11, 2.26, 22.24], [7.39, 9.02, 22.46], [2.48, 8.84, 22.6], [1.38, 11.19, 22.22], [2.27, 4.45, 22.22], [3.82, 10.99, 22.42], [5.09, 4.63, 22.24], [3.55, 6.62, 22.31], [6.25, 7.99, 13.22], [5.26, 5.33, 13.14], [5.01, 12.31, 13.19], [4.0, 9.67, 13.25], [2.98, 7.03, 13.19], [1.97, 4.4, 13.24], [0.92, 1.79, 13.16], [1.78, 11.42, 13.07], [0.77, 8.8, 13.18], [-0.27, 6.22, 13.24], [0.33, 3.97, 15.48], [6.9, 5.72, 15.44], [-0.93, 8.34, 15.45], [5.64, 10.09, 15.5], [4.61, 7.46, 15.48], [3.62, 4.83, 15.44], [0.09, 10.96, 15.4], [3.35, 11.85, 15.44], [2.35, 9.22, 15.5], [1.36, 6.59, 15.5], [1.97, 4.36, 17.76], [0.96, 1.73, 17.73], [0.7, 8.74, 17.78], [-0.3, 6.11, 17.82], [6.26, 7.86, 17.78], [5.25, 5.24, 17.73], [1.71, 11.37, 17.74], [5.01, 12.24, 17.76], [3.98, 9.63, 17.81], [2.97, 7.0, 17.8], [5.31, 6.38, 0.48], [-1.03, 4.21, 0.57], [5.35, 10.8, 0.44], [6.58, 4.2, 0.38], [1.52, 4.17, 0.48], [0.24, 6.43, 0.58], [-0.98, 8.64, 0.37], [0.24, 2.0, 0.4], [2.81, 6.35, 0.54], [1.53, 8.62, 0.5], [2.8, 2.05, 0.33], [4.07, 8.56, 0.49], [2.79, 10.78, 0.4], [4.06, 4.21, 0.39], [6.6, 5.62, 2.48], [0.26, 3.43, 2.51], [-1.03, 5.65, 2.56], [5.33, 12.21, 2.46], [2.8, 3.45, 2.48], [1.52, 5.63, 2.54], [0.25, 7.85, 2.56], [1.54, 1.27, 2.45], [4.06, 5.62, 2.53], [2.77, 7.82, 2.55], [1.51, 10.04, 2.5], [5.29, 7.8, 2.54], [4.02, 10.03, 2.47], [5.32, 3.46, 2.46], [1.5, 7.05, 4.61], [2.74, 9.26, 4.57], [4.04, 2.71, 4.55], [2.79, 4.89, 4.55], [5.23, 9.26, 4.51], [4.02, 11.45, 4.53], [5.32, 4.88, 4.56], [4.03, 7.05, 4.61], [-1.02, 7.06, 4.6], [0.28, 0.47, 4.52], [6.57, 7.03, 4.51], [0.24, 9.26, 4.58], [1.52, 2.69, 4.53], [0.25, 4.88, 4.54], [2.77, 6.31, 6.7], [3.96, 8.48, 6.63], [2.73, 10.67, 6.63], [4.04, 4.18, 6.58], [6.51, 8.51, 6.4], [5.25, 10.66, 6.59], [6.58, 4.1, 6.58], [5.34, 6.35, 6.69], [0.21, 6.22, 6.73], [-1.02, 8.44, 6.67], [0.24, 1.9, 6.56], [1.47, 8.43, 6.65], [2.72, 1.95, 6.6], [1.53, 4.15, 6.57], [4.16, 5.68, 8.74], [5.35, 9.1, 8.44], [3.52, 10.12, 9.07], [2.7, 12.2, 8.54], [5.27, 11.9, 8.72], [6.61, 5.39, 8.68], [1.72, 5.65, 8.85], [0.22, 7.58, 8.76], [1.44, 1.1, 8.68], [2.85, 7.81, 8.85], [1.28, 9.82, 8.58], [2.8, 3.41, 8.64], [5.4, 4.61, 10.68], [6.71, 6.66, 11.07], [5.37, 9.16, 10.9], [4.0, 11.28, 11.05], [1.77, 2.61, 10.86], [0.31, 4.61, 11.25], [-1.05, 6.88, 10.8], [5.38, 13.42, 10.76], [3.01, 4.83, 10.88], [1.43, 6.84, 11.02], [0.18, 9.1, 10.7], [4.28, 7.01, 10.88], [2.65, 9.01, 11.1], [1.59, 11.21, 10.51], [-0.01, 3.56, 8.82]]}, "run_times": ["search for forms and paths on the learned potential PET-MAD, 18 runs (107 to 138 atoms): 2 to 2,842 s each on 8 vCPUs (AMD EPYC, Intel Xeon).", "search for forms and paths on the learned potential PET-MAD, 2 runs (137 to 139 atoms): 3,626 to 8,430 s each on 16 vCPUs (AMD EPYC, Intel Xeon).", "force constants on the learned potential PET-MAD, from which DFT's optimiser starts, 13 runs (137 to 138 atoms): 40 to 297 s each on 8 vCPUs (AMD EPYC, Intel Xeon).", "r²SCAN relaxations of forms, paths and saddles in the DFT code, 15 runs (137 to 138 atoms): 34 to 247 s each on one H100.", "r²SCAN single point, with a search for lower electronic states, in the DFT code, 12 runs (107 to 138 atoms): 34 to 90 s each on one H100.", "PBEsol stresses of the perfect crystal, for its lattice, in the DFT code (1 atoms): 4 s on 16 vCPUs (AMD EPYC).", "PBEsol single point, with a search for lower electronic states, in the DFT code, 3 runs (137 to 138 atoms): 27 to 28 s each on one H100.", "RPBE stresses of the perfect crystal, for its lattice, in the DFT code (1 atoms): 5 s on 16 vCPUs (AMD EPYC).", "RPBE single point, with a search for lower electronic states, in the DFT code, 3 runs (137 to 138 atoms): 29 to 36 s each on one H100.", "r²SCAN single point, with a search for lower electronic states, in the DFT code (138 atoms): 64 s on one H200.", "PBEsol single point, with a search for lower electronic states, in the DFT code (138 atoms): 25 s on one H200.", "RPBE single point, with a search for lower electronic states, in the DFT code (138 atoms): 27 s on one H200.", "r²SCAN relaxations of forms, paths and saddles in the DFT code, 4 runs (107 to 108 atoms): 170 to 461 s each on 8 vCPUs (AMD EPYC 9755).", "PBEsol single point, with a search for lower electronic states, in the DFT code, 4 runs (107 to 108 atoms): 311 to 637 s each on 8 vCPUs (AMD EPYC, AMD EPYC 9755).", "RPBE single point, with a search for lower electronic states, in the DFT code, 4 runs (107 to 108 atoms): 339 to 642 s each on 8 vCPUs (AMD EPYC, AMD EPYC 9755).", "r²SCAN single point, with a search for lower electronic states, in the DFT code (108 atoms): 371 s on 16 vCPUs (AMD EPYC)."]}